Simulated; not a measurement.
{"subject": "A step of wet etching: the Ge–O bond of Ge(OH)F₂–OGe(OH)₃, attacked in water by F⁻, with 3 further water molecules", "context": "The cluster is a free molecule that stands for one site of GeO₂, with no lattice to hold it. The etchant is met in ammonium fluoride and buffered HF. Clusters and etchants are crossed systematically, so this needn't be a workable etch, and one step's rate isn't a film's etch rate.", "cluster_smiles": "[OH][Ge]([OH])([OH])[O:2][Ge:1]([OH])([F])[F]", "etchant_smiles": "[F-:3]", "numbered_atoms": "1 is the centre, 2 leaves it, and 3 or an atom like it attacks. Protons on N, O, S and halogens are free to move, so the names are of the starting forms.", "total_charge": -1, "method": {"search": "A learned potential (OrbMol-v2), with a correction for the solvent that we fitted to DFT, searched at random for the complexes, intermediates and saddles, with protons passing directly or by way of the other molecules. It kept only paths on which the named etchant breaks the named bond, though a water may bind the centre too, and which leave the cluster's other bonds whole. So an attack by another of the molecules, on another bond or on a capping group may be faster. Most of that search ran on a quicker network that we taught to copy the potential, which then refined the lowest. All structures are closed shells, so no path by way of radicals, or of the solid's own electrons and holes, was searched.", "structures_and_vibrations": "B3LYP-D4 in PySCF, in a C-PCM continuum of water with SMD's radii (but at least 2 Å for metals), then converged the lowest candidates, followed each saddle downhill to both its ends by relaxations in short steps, and gave the vibrations, by differences of its forces. Its basis is def2-SVP on H to F, and def2-TZVP on heavier atoms without the main groups' f functions, with diffuse functions on N, chalcogens and halogens. Every structure, vibration and energy here is from DFT or beyond. ", "energies": "Final energies are single points by PySCF, in the def2-TZVPD basis with density fitting, in SMD's continuum of water at 25 °C, with SMD18's radii for Br and I and at least 2 Å for each metal. Elements past Kr have def2's scalar-relativistic core potentials, and there is no other relativity, no spin–orbit coupling and no counterpoise correction. The second continuum is C-PCM, with 1.2 times the van der Waals radii (1.32 Å for H, and at least 2.4 Å for metals) and no surface tensions. The values in a vacuum are on the same structures. There most ions with two or more negative charges don't bind their last electrons, which only the basis holds in. CCSD(T) is a composite estimate of its basis limit in a vacuum, with ωB97M-V's solvation energy added: Hartree–Fock in quadruple zeta, MP2's correlation extrapolated from triple and quadruple zeta (both by PySCF), and Psi4's DLPNO-CCSD(T) less its local MP2 in triple zeta, with its normal cut-offs, but for a tight one on pairs and looser ones on triples. The bases are jun-cc-pV(n+d)Z for H, B to F and Al to Cl, cc-pwCVnZ for the d block, and aug-cc-pwCVnZ less its highest diffuse shell for the heavier p block, with core potentials from Cu on. The d block's outer cores and the heavier p block's d shells are correlated, and other cores are frozen. On 14 small reactions of ours, the local approximation was 0.014 eV (0.6% of their mean size) from canonical CCSD(T) on average, and at most 0.04 eV (3%), and bound every complex a little too weakly.", "charges_and_bond_orders": "Charges, Wiberg's bond orders (both in intrinsic atomic orbitals) and frontier levels are ωB97M-V's in SMD. Atoms are numbered by their lines in that point's own structure, and angles are in degrees.", "free_energies": "A free energy adds to each method's energy the zero-point and thermal terms of a rigid rotor and harmonic oscillator, with Grimme's free-rotor entropy for soft modes, at 1 mol/L. Each state is the lowest arrangement that was found for it, with no symmetry number or entropy of conformers, so values are for one bond. Changes of conformer and of hydrogen bonds, the moves of protons away from an intermediate's centre or within the reactants' and products' complexes, and a metal's uptake of water are all taken to be fast.", "barriers_and_rates": "The barrier is the largest rise in free energy along the path, from the separate reactants, their complex, or any intermediate that is reached before that rise's top. B3LYP-D4, with estimated thermal terms, judges which minima off the path are so reached. But where such a minimum seemed deep enough to raise the barrier, and its way in lay within about 30 kJ/mol of that top, ωB97M-V at 25 °C settles it for all methods. Every method's barrier is along the path that is lowest by ωB97M-V, which needn't be its own lowest. Rates are Eyring's, with no tunnelling or recrossing. The continuum is that of pure water at 25 °C at every temperature, which is a rough stand-in for a hot or concentrated bath, and its own entropy is counted in the energy. Bringing molecules together costs a gas's entropy here, so a barrier from the separate reactants probably grows too fast with temperature, by roughly 15 kJ/mol in 100 K, and these rates give no reliable activation energy."}, "known_errors": "These calculations missed their check against measurements, in every method. On 31 measured rates of molecules in water, ωB97M-V's barriers are 13 kJ/mol (17%) off on average, which is over a hundredfold in rate. It orders 49 of 53 clearly different pairs of molecules' rates rightly, but its differences are about as far off as the measured ones are large. Against 19 etch rates of Si, Ge and their compounds, each taken as one site's barrier, it's 27 kJ/mol (30%) off, and orders only 16 of 21 clear pairs rightly, so it doesn't predict selectivities. Its 22 activation energies are 30 kJ/mol (51%) too low on average. No molecule tested an oxidation, fluoride's attack on Si, or any bond of Si or Ge but Si–O, and nothing tested HfO₂, ZrO₂, a low-k film or any III–V compound but AlN. In our own tests, three new searches in place of the one, with an earlier and less thorough way of following them up, moved 102 barriers by 4 kJ/mol (6%) on average, 13 of them by over 10, and by at most 26. Converging and vibrating the structures again in a triple-zeta basis on every atom moved 21 smaller cases' barriers by 1.2 kJ/mol (1.4%) on average, and by at most 4. The forces leave out the grid's response. Adding it, on a finer grid, moved 34 structures' free energies by 0.3 kJ/mol on average (0.4% of a typical barrier), and by at most 3.", "separate_reactants": {"about": "The zero of every level is the cluster alone at 1 mol/L, and the etchant together with its waters at 1 mol/L, each in the continuum.", "cluster": {"centre": "Ge6", "centre's_charge": 1.93, "centre's_neighbours": [{"atoms": "Ge6–O5", "group": "O(Ge), which leaves", "length_ang": 1.744, "bond_order": 0.81, "charge": -0.93, "hydrogen_bonds_accepted": 0}, {"atoms": "Ge6–O7", "group": "OH", "length_ang": 1.748, "bond_order": 0.84, "charge": -0.85, "hydrogen_bonds_accepted": 0, "angle_from_the_leaving_atom": 116}, {"atoms": "Ge6–F8", "group": "F", "length_ang": 1.743, "bond_order": 0.66, "charge": -0.56, "hydrogen_bonds_accepted": 0, "angle_from_the_leaving_atom": 109}, {"atoms": "Ge6–F9", "group": "F", "length_ang": 1.743, "bond_order": 0.66, "charge": -0.56, "hydrogen_bonds_accepted": 0, "angle_from_the_leaving_atom": 109}], "highest_filled_eV": -11.834, "lowest_empty_eV": 0.114}, "etchant_with_its_waters": {"molecules": "F⁻ + 3 H₂O", "highest_filled_eV": -11.043, "imaginary_modes_counted_as_real_per_cm": ["44i"]}}, "mechanism": "associative: the centre takes a new group, and the bond breaks afterwards", "lowest_path_found": [{"point": "the reactants' complex", "molecules": "Ge₂H₄O₅F₂ + F⁻ + 3 H₂O", "free_energy_at_25_C_kJ_per_mol": {"ωB97M-V": 5.0, "PBE0-D3(BJ)": -2.7, "r²SCAN-D4": -10.6, "LC-ωPBE-D3(BJ)": 9.2, "ωB97M-V in C-PCM": -6.2}, "energy_without_thermal_terms_by_ωB97M-V_kJ_per_mol": -81.6, "centre": "Ge6", "centre's_charge": 1.9, "centre's_neighbours": [{"atoms": "Ge6–O5", "group": "O(Ge), which leaves", "length_ang": 1.741, "bond_order": 0.81, "charge": -0.93, "hydrogen_bonds_accepted": 0}, {"atoms": "Ge6–O7", "group": "OH", "length_ang": 1.732, "bond_order": 0.88, "charge": -0.87, "hydrogen_bonds_accepted": 1, "angle_from_the_leaving_atom": 121}, {"atoms": "Ge6–F8", "group": "F", "length_ang": 1.75, "bond_order": 0.64, "charge": -0.56, "hydrogen_bonds_accepted": 0, "angle_from_the_leaving_atom": 107}, {"atoms": "Ge6–F9", "group": "F", "length_ang": 1.751, "bond_order": 0.64, "charge": -0.56, "hydrogen_bonds_accepted": 0, "angle_from_the_leaving_atom": 106}]}, {"point": "saddle 1", "what": "Between the two ends of its descents, Ge6–F10 forms.", "unstable_mode_per_cm": "94i", "that_mode_mostly_changes": ["Ge6–F10"], "free_energy_at_25_C_kJ_per_mol": {"ωB97M-V": 4.5, "PBE0-D3(BJ)": 1.8, "r²SCAN-D4": -8.5, "LC-ωPBE-D3(BJ)": 9.7, "ωB97M-V in C-PCM": -11.5}, "energy_without_thermal_terms_by_ωB97M-V_kJ_per_mol": -73.6, "note": "By ωB97M-V, with the thermal terms, it lies under a neighbouring minimum, and so is no barrier from that side.", "centre": "Ge6", "centre's_charge": 1.88, "centre's_neighbours": [{"atoms": "Ge6–O5", "group": "O(Ge), which leaves", "length_ang": 1.739, "bond_order": 0.81, "charge": -0.93, "hydrogen_bonds_accepted": 0}, {"atoms": "Ge6–O7", "group": "OH", "length_ang": 1.738, "bond_order": 0.87, "charge": -0.87, "hydrogen_bonds_accepted": 0, "angle_from_the_leaving_atom": 123}, {"atoms": "Ge6–F8", "group": "F", "length_ang": 1.751, "bond_order": 0.64, "charge": -0.56, "hydrogen_bonds_accepted": 0, "angle_from_the_leaving_atom": 110}, {"atoms": "Ge6–F9", "group": "F", "length_ang": 1.76, "bond_order": 0.62, "charge": -0.58, "hydrogen_bonds_accepted": 0, "angle_from_the_leaving_atom": 103}, {"atoms": "Ge6–F10", "group": "F", "length_ang": 2.9, "bond_order": 0.06, "charge": -0.66, "hydrogen_bonds_accepted": 3, "angle_from_the_leaving_atom": 78}], "other_imaginary_modes_counted_as_real_per_cm": ["15i"]}, {"point": "intermediate 1", "what": "an adduct", "molecules": "Ge₂H₄O₅F₃⁻ + 3 H₂O", "free_energy_at_25_C_kJ_per_mol": {"ωB97M-V": -40.6, "PBE0-D3(BJ)": -36.1, "r²SCAN-D4": -48.9, "LC-ωPBE-D3(BJ)": -30.2, "ωB97M-V in C-PCM": -49.3}, "energy_without_thermal_terms_by_ωB97M-V_kJ_per_mol": -133.8, "centre": "Ge6", "centre's_charge": 1.85, "centre's_neighbours": [{"atoms": "Ge6–O5", "group": "O(Ge), which leaves", "length_ang": 1.776, "bond_order": 0.73, "charge": -0.94, "hydrogen_bonds_accepted": 0}, {"atoms": "Ge6–O7", "group": "OH", "length_ang": 1.796, "bond_order": 0.73, "charge": -0.84, "hydrogen_bonds_accepted": 1, "angle_from_the_leaving_atom": 125}, {"atoms": "Ge6–F8", "group": "F", "length_ang": 1.774, "bond_order": 0.61, "charge": -0.58, "hydrogen_bonds_accepted": 0, "angle_from_the_leaving_atom": 112}, {"atoms": "Ge6–F9", "group": "F", "length_ang": 1.854, "bond_order": 0.49, "charge": -0.61, "hydrogen_bonds_accepted": 1, "angle_from_the_leaving_atom": 93}, {"atoms": "Ge6–F10", "group": "F", "length_ang": 1.851, "bond_order": 0.48, "charge": -0.6, "hydrogen_bonds_accepted": 1, "angle_from_the_leaving_atom": 93}]}, {"point": "saddle 2", "what": "Between the two ends of its descents, Ge6–O11 forms.", "unstable_mode_per_cm": "77i", "that_mode_mostly_changes": ["Ge6–O11"], "free_energy_at_25_C_kJ_per_mol": {"ωB97M-V": -31.0, "PBE0-D3(BJ)": -19.4, "r²SCAN-D4": -37.4, "LC-ωPBE-D3(BJ)": -18.2, "ωB97M-V in C-PCM": -49.0}, "energy_without_thermal_terms_by_ωB97M-V_kJ_per_mol": -114.7, "centre": "Ge6", "centre's_charge": 1.83, "centre's_neighbours": [{"atoms": "Ge6–O5", "group": "O(Ge), which leaves", "length_ang": 1.814, "bond_order": 0.67, "charge": -0.92, "hydrogen_bonds_accepted": 1}, {"atoms": "Ge6–O7", "group": "OH", "length_ang": 1.798, "bond_order": 0.74, "charge": -0.88, "hydrogen_bonds_accepted": 0, "angle_from_the_leaving_atom": 149}, {"atoms": "Ge6–F8", "group": "F", "length_ang": 1.784, "bond_order": 0.58, "charge": -0.6, "hydrogen_bonds_accepted": 0, "angle_from_the_leaving_atom": 104}, {"atoms": "Ge6–F9", "group": "F", "length_ang": 1.829, "bond_order": 0.52, "charge": -0.63, "hydrogen_bonds_accepted": 0, "angle_from_the_leaving_atom": 89}, {"atoms": "Ge6–F10", "group": "F", "length_ang": 1.849, "bond_order": 0.48, "charge": -0.62, "hydrogen_bonds_accepted": 0, "angle_from_the_leaving_atom": 89}, {"atoms": "Ge6–O11", "group": "OH₂", "length_ang": 2.874, "bond_order": 0.07, "charge": -0.75, "hydrogen_bonds_accepted": 1, "angle_from_the_leaving_atom": 74}]}, {"point": "intermediate 2", "what": "an adduct", "molecules": "Ge₂H₆O₆F₃⁻ + 2 H₂O", "free_energy_at_25_C_kJ_per_mol": {"ωB97M-V": -42.6, "PBE0-D3(BJ)": -31.8, "r²SCAN-D4": -52.4, "LC-ωPBE-D3(BJ)": -30.1, "ωB97M-V in C-PCM": -55.2}, "energy_without_thermal_terms_by_ωB97M-V_kJ_per_mol": -135.1, "centre": "Ge6", "centre's_charge": 1.8, "centre's_neighbours": [{"atoms": "Ge6–O5", "group": "O(Ge), which leaves", "length_ang": 1.84, "bond_order": 0.62, "charge": -0.97, "hydrogen_bonds_accepted": 0}, {"atoms": "Ge6–O7", "group": "OH", "length_ang": 1.855, "bond_order": 0.61, "charge": -0.88, "hydrogen_bonds_accepted": 1, "angle_from_the_leaving_atom": 94}, {"atoms": "Ge6–F8", "group": "F", "length_ang": 1.839, "bond_order": 0.51, "charge": -0.64, "hydrogen_bonds_accepted": 0, "angle_from_the_leaving_atom": 172}, {"atoms": "Ge6–F9", "group": "F", "length_ang": 1.819, "bond_order": 0.53, "charge": -0.63, "hydrogen_bonds_accepted": 0, "angle_from_the_leaving_atom": 95}, {"atoms": "Ge6–F10", "group": "F", "length_ang": 1.857, "bond_order": 0.48, "charge": -0.6, "hydrogen_bonds_accepted": 1, "angle_from_the_leaving_atom": 89}, {"atoms": "Ge6–O11", "group": "OH₂", "length_ang": 2.071, "bond_order": 0.35, "charge": -0.69, "hydrogen_bonds_accepted": 0, "angle_from_the_leaving_atom": 89}]}, {"point": "saddle 3", "what": "Between the two ends of its descents, H20 moves from O13 to O5, H21 moves from O11 to O12 and H22 moves from O12 to O13.", "unstable_mode_per_cm": "578i", "that_mode_mostly_changes": ["O12–H22", "O13–H22"], "free_energy_at_25_C_kJ_per_mol": {"ωB97M-V": -15.2, "PBE0-D3(BJ)": -10.3, "r²SCAN-D4": -36.7, "LC-ωPBE-D3(BJ)": -7.4, "ωB97M-V in C-PCM": -24.3}, "energy_without_thermal_terms_by_ωB97M-V_kJ_per_mol": -97.2, "centre": "Ge6", "centre's_charge": 1.77, "centre's_neighbours": [{"atoms": "Ge6–O5", "group": "O(Ge), which leaves", "length_ang": 1.914, "bond_order": 0.51, "charge": -0.92, "hydrogen_bonds_accepted": 1}, {"atoms": "Ge6–O7", "group": "OH", "length_ang": 1.874, "bond_order": 0.6, "charge": -0.88, "hydrogen_bonds_accepted": 1, "angle_from_the_leaving_atom": 91}, {"atoms": "Ge6–F8", "group": "F", "length_ang": 1.842, "bond_order": 0.49, "charge": -0.65, "hydrogen_bonds_accepted": 0, "angle_from_the_leaving_atom": 90}, {"atoms": "Ge6–F9", "group": "F", "length_ang": 1.855, "bond_order": 0.49, "charge": -0.65, "hydrogen_bonds_accepted": 0, "angle_from_the_leaving_atom": 177}, {"atoms": "Ge6–F10", "group": "F", "length_ang": 1.892, "bond_order": 0.44, "charge": -0.63, "hydrogen_bonds_accepted": 1, "angle_from_the_leaving_atom": 90}, {"atoms": "Ge6–O11", "group": "OH", "length_ang": 1.884, "bond_order": 0.58, "charge": -0.84, "hydrogen_bonds_accepted": 1, "angle_from_the_leaving_atom": 89}], "other_changing_bonds": [{"atoms": "O5–H20", "length_ang": 1.506, "bond_order": 0.19}, {"atoms": "O11–H21", "length_ang": 1.51, "bond_order": 0.2}, {"atoms": "O12–H21", "length_ang": 1.036, "bond_order": 0.64}, {"atoms": "O12–H22", "length_ang": 1.241, "bond_order": 0.39}, {"atoms": "O13–H20", "length_ang": 1.034, "bond_order": 0.64}, {"atoms": "O13–H22", "length_ang": 1.178, "bond_order": 0.45}], "other_imaginary_modes_counted_as_real_per_cm": ["11i"]}, {"point": "intermediate 3", "what": "an adduct", "molecules": "Ge₂H₆O₆F₃⁻ + 2 H₂O", "free_energy_at_25_C_kJ_per_mol": {"ωB97M-V": -30.6, "PBE0-D3(BJ)": -21.3, "r²SCAN-D4": -42.8, "LC-ωPBE-D3(BJ)": -17.7, "ωB97M-V in C-PCM": -44.9}, "energy_without_thermal_terms_by_ωB97M-V_kJ_per_mol": -121.3, "centre": "Ge6", "centre's_charge": 1.8, "centre's_neighbours": [{"atoms": "Ge6–O5", "group": "OH(Ge), which leaves", "length_ang": 2.121, "bond_order": 0.32, "charge": -0.8, "hydrogen_bonds_accepted": 0}, {"atoms": "Ge6–O7", "group": "OH", "length_ang": 1.858, "bond_order": 0.61, "charge": -0.86, "hydrogen_bonds_accepted": 1, "angle_from_the_leaving_atom": 89}, {"atoms": "Ge6–F8", "group": "F", "length_ang": 1.832, "bond_order": 0.52, "charge": -0.63, "hydrogen_bonds_accepted": 0, "angle_from_the_leaving_atom": 85}, {"atoms": "Ge6–F9", "group": "F", "length_ang": 1.834, "bond_order": 0.51, "charge": -0.62, "hydrogen_bonds_accepted": 1, "angle_from_the_leaving_atom": 84}, {"atoms": "Ge6–F10", "group": "F", "length_ang": 1.824, "bond_order": 0.53, "charge": -0.64, "hydrogen_bonds_accepted": 0, "angle_from_the_leaving_atom": 174}, {"atoms": "Ge6–O11", "group": "OH", "length_ang": 1.851, "bond_order": 0.61, "charge": -0.86, "hydrogen_bonds_accepted": 1, "angle_from_the_leaving_atom": 89}]}, {"point": "saddle 4", "what": "Between the two ends of its descents, Ge6–O5 breaks.", "unstable_mode_per_cm": "46i", "that_mode_mostly_changes": ["O5–Ge6"], "free_energy_at_25_C_kJ_per_mol": {"ωB97M-V": -23.5, "PBE0-D3(BJ)": -13.5, "r²SCAN-D4": -32.7, "LC-ωPBE-D3(BJ)": -8.9, "ωB97M-V in C-PCM": -34.6}, "energy_without_thermal_terms_by_ωB97M-V_kJ_per_mol": -115.7, "centre": "Ge6", "centre's_charge": 1.82, "centre's_neighbours": [{"atoms": "Ge6–O5", "group": "OH(Ge), which leaves", "length_ang": 2.64, "bond_order": 0.12, "charge": -0.85, "hydrogen_bonds_accepted": 0}, {"atoms": "Ge6–O7", "group": "OH", "length_ang": 1.816, "bond_order": 0.69, "charge": -0.83, "hydrogen_bonds_accepted": 1, "angle_from_the_leaving_atom": 80}, {"atoms": "Ge6–F8", "group": "F", "length_ang": 1.869, "bond_order": 0.47, "charge": -0.61, "hydrogen_bonds_accepted": 1, "angle_from_the_leaving_atom": 83}, {"atoms": "Ge6–F9", "group": "F", "length_ang": 1.791, "bond_order": 0.57, "charge": -0.61, "hydrogen_bonds_accepted": 0, "angle_from_the_leaving_atom": 177}, {"atoms": "Ge6–F10", "group": "F", "length_ang": 1.831, "bond_order": 0.51, "charge": -0.61, "hydrogen_bonds_accepted": 1, "angle_from_the_leaving_atom": 87}, {"atoms": "Ge6–O12", "group": "OH", "length_ang": 1.801, "bond_order": 0.73, "charge": -0.88, "hydrogen_bonds_accepted": 0, "angle_from_the_leaving_atom": 78}]}, {"point": "the products' complex", "molecules": "GeH₂O₂F₃⁻ + GeH₄O₄ + 2 H₂O", "free_energy_at_25_C_kJ_per_mol": {"ωB97M-V": -41.1, "PBE0-D3(BJ)": -37.7, "r²SCAN-D4": -50.4, "LC-ωPBE-D3(BJ)": -32.0, "ωB97M-V in C-PCM": -51.8}, "energy_without_thermal_terms_by_ωB97M-V_kJ_per_mol": -128.5, "centre": "Ge6", "centre's_charge": 1.85, "centre's_neighbours": [{"atoms": "Ge6–O5", "group": "OH(Ge), which leaves", "length_ang": 3.826, "bond_order": 0, "charge": -0.9, "hydrogen_bonds_accepted": 0}, {"atoms": "Ge6–O7", "group": "OH", "length_ang": 1.801, "bond_order": 0.71, "charge": -0.84, "hydrogen_bonds_accepted": 1}, {"atoms": "Ge6–F8", "group": "F", "length_ang": 1.872, "bond_order": 0.47, "charge": -0.61, "hydrogen_bonds_accepted": 1}, {"atoms": "Ge6–F9", "group": "F", "length_ang": 1.82, "bond_order": 0.53, "charge": -0.64, "hydrogen_bonds_accepted": 0}, {"atoms": "Ge6–F10", "group": "F", "length_ang": 1.78, "bond_order": 0.6, "charge": -0.59, "hydrogen_bonds_accepted": 0}, {"atoms": "Ge6–O11", "group": "OH", "length_ang": 1.782, "bond_order": 0.75, "charge": -0.85, "hydrogen_bonds_accepted": 1}]}], "barrier": {"at_25_C_kJ_per_mol": {"ωB97M-V": 27.4, "PBE0-D3(BJ)": 25.7, "r²SCAN-D4": 19.7, "LC-ωPBE-D3(BJ)": 22.8, "ωB97M-V in C-PCM": 30.9}, "range_over_the_methods_kJ_per_mol": 11.2, "that_range_as_percent_of_ωB97M-V's_barrier": 41, "by_ωB97M-V_it_runs": "from intermediate 2 to saddle 3", "its_parts_by_ωB97M-V_kJ_per_mol": {"energy_in_a_vacuum": 55.0, "the_continuum": -17.1, "zero_point_energy": -12.1, "thermal_enthalpy": -3.0, "minus_T_times_entropy": 4.6}, "the_same_rise_by_the_structures'_B3LYP-D4_kJ_per_mol": 22.0}, "rates": [{"celsius": 25, "barrier_by_ωB97M-V_kJ_per_mol": 27.4, "log10_of_the_rate_per_second_with_1_mol_per_L_of_etchant": {"ωB97M-V": 8.0, "PBE0-D3(BJ)": 8.3, "r²SCAN-D4": 9.3, "LC-ωPBE-D3(BJ)": 8.8, "ωB97M-V in C-PCM": 7.4}}, {"celsius": 80, "barrier_by_ωB97M-V_kJ_per_mol": 28.3, "log10_of_the_rate_per_second_with_1_mol_per_L_of_etchant": {"ωB97M-V": 8.7, "PBE0-D3(BJ)": 8.9, "r²SCAN-D4": 9.9, "LC-ωPBE-D3(BJ)": 9.3, "ωB97M-V in C-PCM": 8.2}}], "another_path": {"mechanism": "associative: the centre takes a new group, and the bond breaks afterwards", "points": ["the reactants' complex", {"point": "saddle 5", "what": "Between the two ends of its descents, Ge6–O11 forms.", "unstable_mode_per_cm": "77i", "that_mode_mostly_changes": ["Ge6–O11"], "free_energy_at_25_C_kJ_per_mol": {"ωB97M-V": 10.1, "PBE0-D3(BJ)": 7.0, "r²SCAN-D4": -2.4, "LC-ωPBE-D3(BJ)": 17.2, "ωB97M-V in C-PCM": -8.0}, "energy_without_thermal_terms_by_ωB97M-V_kJ_per_mol": -77.6, "centre": "Ge6", "centre's_charge": 1.88, "centre's_neighbours": [{"atoms": "Ge6–O5", "group": "O(Ge), which leaves", "length_ang": 1.742, "bond_order": 0.8, "charge": -0.93, "hydrogen_bonds_accepted": 0}, {"atoms": "Ge6–O7", "group": "OH", "length_ang": 1.732, "bond_order": 0.89, "charge": -0.88, "hydrogen_bonds_accepted": 0, "angle_from_the_leaving_atom": 124}, {"atoms": "Ge6–F8", "group": "F", "length_ang": 1.763, "bond_order": 0.61, "charge": -0.58, "hydrogen_bonds_accepted": 0, "angle_from_the_leaving_atom": 105}, {"atoms": "Ge6–F9", "group": "F", "length_ang": 1.751, "bond_order": 0.63, "charge": -0.56, "hydrogen_bonds_accepted": 0, "angle_from_the_leaving_atom": 107}, {"atoms": "Ge6–O11", "group": "OH₂", "length_ang": 2.936, "bond_order": 0.07, "charge": -0.77, "hydrogen_bonds_accepted": 1, "angle_from_the_leaving_atom": 77}]}, {"point": "intermediate 4", "what": "an adduct", "molecules": "Ge₂H₆O₆F₂ + F⁻ + 2 H₂O", "free_energy_at_25_C_kJ_per_mol": {"ωB97M-V": -15.4, "PBE0-D3(BJ)": -16.5, "r²SCAN-D4": -28.9, "LC-ωPBE-D3(BJ)": -10.6, "ωB97M-V in C-PCM": -25.0}, "energy_without_thermal_terms_by_ωB97M-V_kJ_per_mol": -106.3, "centre": "Ge6", "centre's_charge": 1.84, "centre's_neighbours": [{"atoms": "Ge6–O5", "group": "O(Ge), which leaves", "length_ang": 1.773, "bond_order": 0.74, "charge": -0.94, "hydrogen_bonds_accepted": 0}, {"atoms": "Ge6–O7", "group": "OH", "length_ang": 1.785, "bond_order": 0.76, "charge": -0.87, "hydrogen_bonds_accepted": 0, "angle_from_the_leaving_atom": 121}, {"atoms": "Ge6–F8", "group": "F", "length_ang": 1.818, "bond_order": 0.53, "charge": -0.63, "hydrogen_bonds_accepted": 0, "angle_from_the_leaving_atom": 92}, {"atoms": "Ge6–F9", "group": "F", "length_ang": 1.782, "bond_order": 0.59, "charge": -0.59, "hydrogen_bonds_accepted": 0, "angle_from_the_leaving_atom": 116}, {"atoms": "Ge6–O11", "group": "OH₂", "length_ang": 1.973, "bond_order": 0.44, "charge": -0.72, "hydrogen_bonds_accepted": 0, "angle_from_the_leaving_atom": 96}]}, {"point": "saddle 6", "what": "Between the two ends of its descents, Ge6–O13 forms.", "unstable_mode_per_cm": "109i", "that_mode_mostly_changes": ["Ge6–O13"], "free_energy_at_25_C_kJ_per_mol": {"ωB97M-V": 4.4, "PBE0-D3(BJ)": 9.6, "r²SCAN-D4": -8.9, "LC-ωPBE-D3(BJ)": 12.6, "ωB97M-V in C-PCM": -10.1}, "energy_without_thermal_terms_by_ωB97M-V_kJ_per_mol": -81.7, "centre": "Ge6", "centre's_charge": 1.81, "centre's_neighbours": [{"atoms": "Ge6–O5", "group": "O(Ge), which leaves", "length_ang": 1.776, "bond_order": 0.74, "charge": -0.94, "hydrogen_bonds_accepted": 0}, {"atoms": "Ge6–O7", "group": "OH₂", "length_ang": 1.977, "bond_order": 0.43, "charge": -0.7, "hydrogen_bonds_accepted": 0, "angle_from_the_leaving_atom": 85}, {"atoms": "Ge6–F8", "group": "F", "length_ang": 1.844, "bond_order": 0.5, "charge": -0.6, "hydrogen_bonds_accepted": 1, "angle_from_the_leaving_atom": 94}, {"atoms": "Ge6–F9", "group": "F", "length_ang": 1.776, "bond_order": 0.59, "charge": -0.59, "hydrogen_bonds_accepted": 0, "angle_from_the_leaving_atom": 106}, {"atoms": "Ge6–O11", "group": "OH", "length_ang": 1.79, "bond_order": 0.75, "charge": -0.86, "hydrogen_bonds_accepted": 0, "angle_from_the_leaving_atom": 145}, {"atoms": "Ge6–O13", "group": "OH₂", "length_ang": 2.962, "bond_order": 0.06, "charge": -0.82, "hydrogen_bonds_accepted": 0, "angle_from_the_leaving_atom": 76}]}, {"point": "intermediate 5", "what": "an adduct", "molecules": "Ge₂H₈O₇F₂ + F⁻ + H₂O", "free_energy_at_25_C_kJ_per_mol": {"ωB97M-V": -22.1, "PBE0-D3(BJ)": -14.8, "r²SCAN-D4": -36.5, "LC-ωPBE-D3(BJ)": -13.6, "ωB97M-V in C-PCM": -32.9}, "energy_without_thermal_terms_by_ωB97M-V_kJ_per_mol": -112.4, "centre": "Ge6", "centre's_charge": 1.77, "centre's_neighbours": [{"atoms": "Ge6–O5", "group": "O(Ge), which leaves", "length_ang": 1.827, "bond_order": 0.64, "charge": -0.95, "hydrogen_bonds_accepted": 0}, {"atoms": "Ge6–O7", "group": "OH₂", "length_ang": 1.996, "bond_order": 0.41, "charge": -0.69, "hydrogen_bonds_accepted": 0, "angle_from_the_leaving_atom": 86}, {"atoms": "Ge6–F8", "group": "F", "length_ang": 1.85, "bond_order": 0.49, "charge": -0.61, "hydrogen_bonds_accepted": 1, "angle_from_the_leaving_atom": 95}, {"atoms": "Ge6–F9", "group": "F", "length_ang": 1.824, "bond_order": 0.52, "charge": -0.63, "hydrogen_bonds_accepted": 0, "angle_from_the_leaving_atom": 92}, {"atoms": "Ge6–O11", "group": "OH", "length_ang": 1.832, "bond_order": 0.67, "charge": -0.91, "hydrogen_bonds_accepted": 0, "angle_from_the_leaving_atom": 170}, {"atoms": "Ge6–O13", "group": "OH₂", "length_ang": 2.027, "bond_order": 0.39, "charge": -0.71, "hydrogen_bonds_accepted": 0, "angle_from_the_leaving_atom": 88}]}, {"point": "saddle 7", "what": "Between the two ends of its descents, Ge6–O13 breaks and H18 moves from O7 to O12.", "unstable_mode_per_cm": "108i", "that_mode_mostly_changes": ["Ge6–O13"], "free_energy_at_25_C_kJ_per_mol": {"ωB97M-V": -2.2, "PBE0-D3(BJ)": 2.0, "r²SCAN-D4": -17.9, "LC-ωPBE-D3(BJ)": 5.4, "ωB97M-V in C-PCM": -15.0}, "energy_without_thermal_terms_by_ωB97M-V_kJ_per_mol": -82.1, "centre": "Ge6", "centre's_charge": 1.79, "centre's_neighbours": [{"atoms": "Ge6–O5", "group": "O(Ge), which leaves", "length_ang": 1.8, "bond_order": 0.69, "charge": -0.94, "hydrogen_bonds_accepted": 0}, {"atoms": "Ge6–O7", "group": "OH", "length_ang": 1.864, "bond_order": 0.59, "charge": -0.83, "hydrogen_bonds_accepted": 1, "angle_from_the_leaving_atom": 88}, {"atoms": "Ge6–F8", "group": "F", "length_ang": 1.881, "bond_order": 0.47, "charge": -0.61, "hydrogen_bonds_accepted": 1, "angle_from_the_leaving_atom": 90}, {"atoms": "Ge6–F9", "group": "F", "length_ang": 1.789, "bond_order": 0.57, "charge": -0.61, "hydrogen_bonds_accepted": 0, "angle_from_the_leaving_atom": 104}, {"atoms": "Ge6–O11", "group": "OH", "length_ang": 1.809, "bond_order": 0.72, "charge": -0.88, "hydrogen_bonds_accepted": 0, "angle_from_the_leaving_atom": 148}, {"atoms": "Ge6–O13", "group": "OH₂", "length_ang": 2.975, "bond_order": 0.06, "charge": -0.81, "hydrogen_bonds_accepted": 0, "angle_from_the_leaving_atom": 77}], "other_changing_bonds": [{"atoms": "O7–H18", "length_ang": 1.488, "bond_order": 0.21}, {"atoms": "O12–H18", "length_ang": 1.04, "bond_order": 0.63}]}, {"point": "intermediate 6", "what": "an adduct", "molecules": "Ge₂H₅O₆F₂⁻ + HF + 2 H₂O", "free_energy_at_25_C_kJ_per_mol": {"ωB97M-V": -34.6, "PBE0-D3(BJ)": -30.9, "r²SCAN-D4": -45.6, "LC-ωPBE-D3(BJ)": -26.2, "ωB97M-V in C-PCM": -48.1}, "energy_without_thermal_terms_by_ωB97M-V_kJ_per_mol": -124.1, "centre": "Ge6", "centre's_charge": 1.8, "centre's_neighbours": [{"atoms": "Ge6–O5", "group": "O(Ge), which leaves", "length_ang": 1.807, "bond_order": 0.68, "charge": -0.93, "hydrogen_bonds_accepted": 1}, {"atoms": "Ge6–O7", "group": "OH", "length_ang": 1.808, "bond_order": 0.7, "charge": -0.85, "hydrogen_bonds_accepted": 1, "angle_from_the_leaving_atom": 117}, {"atoms": "Ge6–F8", "group": "F", "length_ang": 1.827, "bond_order": 0.51, "charge": -0.64, "hydrogen_bonds_accepted": 0, "angle_from_the_leaving_atom": 90}, {"atoms": "Ge6–F9", "group": "F", "length_ang": 1.894, "bond_order": 0.44, "charge": -0.64, "hydrogen_bonds_accepted": 1, "angle_from_the_leaving_atom": 90}, {"atoms": "Ge6–O11", "group": "OH", "length_ang": 1.791, "bond_order": 0.76, "charge": -0.87, "hydrogen_bonds_accepted": 0, "angle_from_the_leaving_atom": 120}]}, {"point": "saddle 8", "what": "Between the two ends of its descents, Ge6–F10 forms and H21 moves from F10 to O13.", "unstable_mode_per_cm": "60i", "that_mode_mostly_changes": ["Ge6–F10"], "free_energy_at_25_C_kJ_per_mol": {"ωB97M-V": 2.2, "PBE0-D3(BJ)": 7.3, "r²SCAN-D4": -9.9, "LC-ωPBE-D3(BJ)": 12.1, "ωB97M-V in C-PCM": -15.5}, "energy_without_thermal_terms_by_ωB97M-V_kJ_per_mol": -83.9, "centre": "Ge6", "centre's_charge": 1.79, "centre's_neighbours": [{"atoms": "Ge6–O5", "group": "O(Ge), which leaves", "length_ang": 1.842, "bond_order": 0.62, "charge": -0.96, "hydrogen_bonds_accepted": 0}, {"atoms": "Ge6–O7", "group": "OH", "length_ang": 1.826, "bond_order": 0.68, "charge": -0.84, "hydrogen_bonds_accepted": 1, "angle_from_the_leaving_atom": 88}, {"atoms": "Ge6–F8", "group": "F", "length_ang": 1.797, "bond_order": 0.55, "charge": -0.62, "hydrogen_bonds_accepted": 0, "angle_from_the_leaving_atom": 97}, {"atoms": "Ge6–F9", "group": "F", "length_ang": 1.858, "bond_order": 0.5, "charge": -0.64, "hydrogen_bonds_accepted": 0, "angle_from_the_leaving_atom": 169}, {"atoms": "Ge6–F10", "group": "FH", "length_ang": 2.648, "bond_order": 0.09, "charge": -0.57, "hydrogen_bonds_accepted": 0, "angle_from_the_leaving_atom": 87}, {"atoms": "Ge6–O11", "group": "OH", "length_ang": 1.829, "bond_order": 0.67, "charge": -0.85, "hydrogen_bonds_accepted": 1, "angle_from_the_leaving_atom": 92}], "other_changing_bonds": [{"atoms": "F10–H21", "length_ang": 1.043, "bond_order": 0.51}, {"atoms": "O13–H21", "length_ang": 1.353, "bond_order": 0.3}]}, {"point": "intermediate 7", "what": "an adduct", "molecules": "Ge₂H₅O₆F₃²⁻ + H₃O⁺ + H₂O", "free_energy_at_25_C_kJ_per_mol": {"ωB97M-V": -11.6, "PBE0-D3(BJ)": -5.4, "r²SCAN-D4": -28.7, "LC-ωPBE-D3(BJ)": -1.6, "ωB97M-V in C-PCM": -18.8}, "energy_without_thermal_terms_by_ωB97M-V_kJ_per_mol": -102.5, "centre": "Ge6", "centre's_charge": 1.76, "centre's_neighbours": [{"atoms": "Ge6–O5", "group": "O(Ge), which leaves", "length_ang": 1.875, "bond_order": 0.57, "charge": -0.97, "hydrogen_bonds_accepted": 0}, {"atoms": "Ge6–O7", "group": "OH", "length_ang": 1.871, "bond_order": 0.6, "charge": -0.86, "hydrogen_bonds_accepted": 1, "angle_from_the_leaving_atom": 88}, {"atoms": "Ge6–F8", "group": "F", "length_ang": 1.848, "bond_order": 0.49, "charge": -0.66, "hydrogen_bonds_accepted": 0, "angle_from_the_leaving_atom": 92}, {"atoms": "Ge6–F9", "group": "F", "length_ang": 1.861, "bond_order": 0.49, "charge": -0.65, "hydrogen_bonds_accepted": 0, "angle_from_the_leaving_atom": 177}, {"atoms": "Ge6–F10", "group": "F", "length_ang": 1.941, "bond_order": 0.39, "charge": -0.6, "hydrogen_bonds_accepted": 1, "angle_from_the_leaving_atom": 91}, {"atoms": "Ge6–O11", "group": "OH", "length_ang": 1.875, "bond_order": 0.6, "charge": -0.87, "hydrogen_bonds_accepted": 1, "angle_from_the_leaving_atom": 93}]}, {"point": "saddle 9", "what": "Between the two ends of its descents, H18 moves from O13 to O12 and H22 moves from O12 to O7.", "unstable_mode_per_cm": "635i", "that_mode_mostly_changes": ["O13–H18", "O12–H18"], "free_energy_at_25_C_kJ_per_mol": {"ωB97M-V": -13.6, "PBE0-D3(BJ)": -9.6, "r²SCAN-D4": -34.9, "LC-ωPBE-D3(BJ)": -5.6, "ωB97M-V in C-PCM": -21.1}, "energy_without_thermal_terms_by_ωB97M-V_kJ_per_mol": -100.2, "note": "By ωB97M-V, with the thermal terms, it lies under a neighbouring minimum, and so is no barrier from that side.", "centre": "Ge6", "centre's_charge": 1.77, "centre's_neighbours": [{"atoms": "Ge6–O5", "group": "O(Ge), which leaves", "length_ang": 1.873, "bond_order": 0.57, "charge": -0.97, "hydrogen_bonds_accepted": 0}, {"atoms": "Ge6–O7", "group": "OH", "length_ang": 1.886, "bond_order": 0.57, "charge": -0.83, "hydrogen_bonds_accepted": 1, "angle_from_the_leaving_atom": 88}, {"atoms": "Ge6–F8", "group": "F", "length_ang": 1.848, "bond_order": 0.49, "charge": -0.66, "hydrogen_bonds_accepted": 0, "angle_from_the_leaving_atom": 91}, {"atoms": "Ge6–F9", "group": "F", "length_ang": 1.859, "bond_order": 0.49, "charge": -0.65, "hydrogen_bonds_accepted": 0, "angle_from_the_leaving_atom": 177}, {"atoms": "Ge6–F10", "group": "F", "length_ang": 1.917, "bond_order": 0.41, "charge": -0.61, "hydrogen_bonds_accepted": 1, "angle_from_the_leaving_atom": 92}, {"atoms": "Ge6–O11", "group": "OH", "length_ang": 1.876, "bond_order": 0.6, "charge": -0.87, "hydrogen_bonds_accepted": 1, "angle_from_the_leaving_atom": 93}], "other_changing_bonds": [{"atoms": "O7–H22", "length_ang": 1.482, "bond_order": 0.21}, {"atoms": "O12–H18", "length_ang": 1.206, "bond_order": 0.42}, {"atoms": "O12–H22", "length_ang": 1.044, "bond_order": 0.62}, {"atoms": "O13–H18", "length_ang": 1.215, "bond_order": 0.41}]}, "intermediate 2", "saddle 3", "intermediate 3", "saddle 4", "the products' complex"], "barrier_at_25_C_kJ_per_mol": {"ωB97M-V": 36.8, "PBE0-D3(BJ)": 38.2, "r²SCAN-D4": 35.7, "LC-ωPBE-D3(BJ)": 38.3, "ωB97M-V in C-PCM": 32.5}}, "net_reaction": {"about": "That bond's reaction with the neutral reagent, between separate molecules in the continuum with no explicit water, each at 1 mol/L but for water, which is pure. Against eight measured equilibria, ωB97M-V's net reactions are 28 kJ/mol (109%) too favourable for the four in which HF replaces a borate's OH, and 6 (47%) off on average for the rest. Against the NBS tables (Wagman et al., J. Phys. Chem. Ref. Data 11, Suppl. 2, 1982), ωB97M-V in SMD hydrates a lone HF 14 kJ/mol (43%) too weakly, and a water 4 kJ/mol (16%) too strongly, which by itself makes the side with HF too high.", "smiles": "F + [OH][Ge]([OH])([OH])[O][Ge]([OH])([F])[F] >> [OH][Ge]([F])([F])[F] + [OH][Ge]([OH])([OH])[OH]", "free_energy_at_25_C_kJ_per_mol": {"ωB97M-V": -12.0, "PBE0-D3(BJ)": -10.8, "r²SCAN-D4": -14.8, "LC-ωPBE-D3(BJ)": -11.2, "CCSD(T)": -8.1, "ωB97M-V in C-PCM": -4.5}, "energy_without_thermal_terms_by_ωB97M-V_kJ_per_mol": -1.8}, "other_saddles_or_held_points": {"about": "These are the structures' own B3LYP-D4 energies, with no thermal terms, above the reactants' complex. None is on the paths above.", "list": [{"between": ["intermediate 6", "intermediate 3"], "is_a_saddle": true, "energy_kJ_per_mol": 20.5, "changing_bonds_ang": ["Ge–F 2.45", "F–H 1.15", "O–H 1.20"]}, {"between": ["intermediate 6", "intermediate 4"], "is_a_saddle": true, "energy_kJ_per_mol": 51.7, "changing_bonds_ang": ["F–H 0.94", "O–H 3.86"]}]}, "starts_in_the_search": 9915, "series": ["Ge–OGe(OH)₃, with OH or F on the centre, in which what changes is the number of F groups on the centre", "M(OH)F₂–OM(OH)₃, in which what changes is the element M", "Ge(OH)F₂–OGe(OH)₃ with each etchant"], "structures_ang": {"the separate cluster": ["O 1.131 0.783 0.868", "Ge -0.602 0.961 0.509", "O -1.094 2.506 -0.176", "O -1.677 0.795 1.894", "O -0.863 -0.346 -0.683", "Ge 0.219 -1.614 -1.197", "O 1.834 -1.576 -0.527", "F -0.522 -3.158 -0.874", "F 0.297 -1.611 -2.938", "H 1.449 1.321 1.614", "H -0.600 2.736 -0.981", "H -1.491 0.001 2.423", "H 1.917 -0.797 0.069"], "the reactants' complex": ["O 2.139 1.468 0.791", "Ge 0.463 1.425 1.311", "O 0.381 2.705 2.530", "O -0.025 -0.154 1.939", "O -0.666 1.893 -0.004", "Ge -0.914 1.359 -1.642", "O -0.141 -0.073 -2.235", "F -0.428 2.670 -2.694", "F -2.650 1.312 -1.867", "F -0.862 -2.163 -1.185", "O 2.470 -0.417 -1.094", "O 1.211 -2.302 0.483", "O -2.218 -1.085 0.760", "H 2.320 0.787 0.079", "H -0.468 2.723 3.000", "H -0.897 -0.472 1.553", "H -0.471 -0.965 -1.793", "H 2.155 -1.175 -0.541", "H 1.689 -0.222 -1.651", "H 0.916 -1.626 1.126", "H 0.447 -2.356 -0.144", "H -1.773 -1.562 0.007", "H -2.678 -1.771 1.267"], "saddle 1": ["O -1.230 -2.815 -0.835", "Ge 0.263 -1.908 -0.656", "O 0.787 -1.608 0.999", "O 1.440 -2.897 -1.539", "O 0.008 -0.331 -1.478", "Ge 0.832 1.200 -1.493", "O 2.447 1.399 -0.884", "F -0.282 2.479 -1.057", "F 1.014 1.534 -3.212", "F 0.263 0.852 1.329", "O 2.538 1.934 1.703", "O -3.248 -1.473 0.304", "O -2.288 1.002 0.874", "H -1.997 -2.343 -0.400", "H 0.599 -0.643 1.228", "H 2.350 -2.577 -1.428", "H 2.521 1.640 0.091", "H 2.464 2.881 1.895", "H 1.606 1.577 1.733", "H -2.899 -0.568 0.527", "H -3.521 -1.855 1.152", "H -2.355 1.557 0.082", "H -1.311 0.961 1.064"], "intermediate 1": ["O -1.247 0.314 1.492", "Ge -0.040 -0.990 1.501", "O 0.445 -1.326 3.170", "O -0.681 -2.538 0.943", "O 1.397 -0.516 0.577", "Ge 1.672 0.504 -0.851", "O 0.437 1.542 -1.640", "F 3.332 0.369 -1.462", "F 2.235 1.939 0.179", "F 1.201 -0.840 -2.033", "O 0.161 2.747 1.886", "O -1.175 -2.072 -1.699", "O -2.101 0.506 -1.055", "H 0.940 2.551 1.331", "H 0.862 -0.562 3.601", "H -0.913 -2.490 -0.020", "H -1.276 0.944 -1.362", "H -0.391 1.942 1.791", "H 0.466 2.435 -1.259", "H -0.296 -1.714 -1.956", "H -1.405 -2.736 -2.366", "H -1.642 0.417 0.577", "H -1.981 -0.424 -1.345"], "saddle 2": ["O -1.335 -2.323 -2.339", "Ge -0.930 -1.716 -0.721", "O -0.493 -3.229 0.100", "O -2.303 -0.936 0.083", "O 0.480 -0.629 -0.682", "Ge 0.594 0.939 -1.588", "O 0.119 2.665 -1.760", "F 1.614 0.543 -2.997", "F 2.011 1.399 -0.527", "F -0.973 0.502 -2.467", "O -1.135 1.419 0.657", "O 0.425 0.989 2.839", "O 1.875 -1.000 1.650", "H -1.430 -1.566 -2.944", "H -0.308 -3.097 1.044", "H -2.027 -0.020 0.351", "H 0.750 3.218 -1.274", "H -0.601 1.318 1.488", "H -1.540 2.297 0.701", "H -0.065 0.610 3.584", "H 0.988 0.249 2.496", "H 2.811 -0.774 1.547", "H 1.474 -0.858 0.759"], "intermediate 2": ["O 1.224 -3.394 0.416", "Ge 0.193 -2.045 -0.127", "O -0.265 -2.272 -1.832", "O -1.203 -2.220 0.952", "O 0.991 -0.496 0.097", "Ge 1.098 0.987 -0.988", "O 0.946 -0.002 -2.550", "F 0.974 2.545 -1.957", "F 2.917 1.022 -1.011", "F 1.117 2.051 0.534", "O -0.964 1.155 -0.914", "O -0.071 1.410 2.854", "O -2.032 0.361 1.359", "H 1.962 -3.560 -0.193", "H 0.098 -1.482 -2.317", "H -1.611 -1.339 1.132", "H 0.710 0.574 -3.292", "H -1.254 2.060 -1.114", "H -1.409 0.889 -0.050", "H 0.444 0.729 3.314", "H 0.454 1.627 2.049", "H -2.920 0.662 1.607", "H -1.399 0.738 2.029"], "saddle 3": ["O -2.071 1.505 -1.841", "Ge -0.364 1.700 -1.362", "O -0.069 3.214 -0.478", "O 0.641 1.876 -2.812", "O 0.102 0.308 -0.380", "Ge -0.788 -0.086 1.267", "O -0.961 1.739 1.655", "F 0.835 -0.114 2.140", "F -1.675 -0.549 2.829", "F -2.459 -0.025 0.382", "O -0.652 -1.919 0.852", "O 1.639 -2.860 0.283", "O 2.341 -0.812 -0.779", "H -2.487 0.941 -1.151", "H -0.335 2.992 0.447", "H 0.469 1.187 -3.474", "H -1.885 1.940 1.865", "H -1.092 -2.423 1.554", "H 3.037 -0.372 -0.263", "H 1.467 -0.280 -0.627", "H 0.688 -2.543 0.543", "H 2.085 -1.848 -0.280", "H 1.533 -3.573 -0.368"], "intermediate 3": ["O 0.247 -2.624 2.291", "Ge 0.101 -1.800 0.729", "O 1.554 -2.130 -0.215", "O -1.404 -2.350 0.010", "O -0.059 -0.006 0.959", "Ge -1.412 1.328 0.015", "O -2.659 -0.045 -0.086", "F -1.947 1.720 1.723", "F -0.055 2.544 0.222", "F -2.519 2.608 -0.665", "O -0.675 0.854 -1.616", "O 1.887 0.095 -1.707", "O 2.293 1.191 0.798", "H 1.142 -2.563 2.664", "H 1.738 -1.384 -0.848", "H -2.004 -1.550 -0.087", "H -3.272 0.014 0.664", "H 0.938 0.403 -1.756", "H -1.239 0.202 -2.056", "H 2.247 0.143 -2.605", "H 1.844 2.048 0.688", "H 0.853 0.430 1.004", "H 2.401 0.873 -0.127"], "saddle 4": ["O -1.863 3.148 0.382", "Ge -1.362 1.525 -0.146", "O -0.942 1.806 -1.837", "O -2.726 0.414 0.089", "O -0.022 0.844 0.805", "Ge 0.281 -1.760 1.121", "O 0.045 -1.695 -0.679", "F -1.575 -1.732 1.333", "F 0.417 -3.528 1.371", "F 2.071 -1.495 0.834", "O 2.495 1.074 -0.180", "O 0.498 -1.137 2.798", "O 1.101 0.102 -2.382", "H -2.296 3.137 1.250", "H -0.220 1.198 -2.144", "H -2.426 -0.407 0.539", "H -0.901 -1.741 -0.888", "H 2.197 0.847 -1.089", "H 2.638 0.197 0.225", "H -0.371 -0.973 3.196", "H 0.878 1.100 0.465", "H 1.311 -0.280 -3.248", "H 0.770 -0.643 -1.815"], "the products' complex": ["O -2.898 -2.584 1.208", "Ge -1.737 -1.421 0.535", "O -0.181 -2.211 0.832", "O -1.944 0.096 1.431", "O -2.092 -1.235 -1.195", "Ge 1.459 0.045 -1.815", "O -0.214 0.351 -2.406", "F 1.512 1.773 -1.096", "F 1.425 -1.585 -2.625", "F 2.828 0.522 -2.848", "O 1.828 -0.718 -0.248", "O -0.192 2.129 0.949", "O 1.977 0.793 2.021", "H -3.812 -2.257 1.186", "H 0.568 -1.711 0.417", "H -1.311 0.814 1.177", "H -0.487 1.259 -2.193", "H 1.933 -0.085 0.510", "H -0.496 3.040 1.082", "H 1.739 0.180 2.734", "H 0.346 2.134 0.126", "H 1.171 1.335 1.870", "H -1.424 -0.665 -1.654"], "saddle 5": ["O 0.684 -1.901 3.195", "Ge 0.627 -1.279 1.538", "O 2.150 -1.623 0.721", "O -0.814 -1.902 0.733", "O 0.527 0.491 1.766", "Ge -0.756 1.656 1.585", "O -2.098 1.475 0.506", "F -1.547 1.722 3.159", "F -0.005 3.239 1.580", "F -1.619 1.094 -1.910", "O 0.681 1.858 -0.968", "O 1.874 -0.535 -1.713", "O -0.793 -1.334 -1.898", "H 0.727 -2.871 3.230", "H 2.134 -1.240 -0.205", "H -0.820 -1.723 -0.249", "H -1.892 1.314 -0.485", "H -0.153 1.665 -1.472", "H 0.933 2.760 -1.211", "H 1.007 -0.942 -1.934", "H -1.184 -0.414 -1.976", "H -1.285 -1.899 -2.513", "H 1.621 0.388 -1.478"], "intermediate 4": ["O 0.658 -2.845 2.397", "Ge 0.363 -1.565 1.205", "O 2.009 -1.145 0.717", "O -0.655 -2.221 -0.080", "O -0.442 -0.225 2.045", "Ge -0.928 1.444 1.692", "O -2.622 1.857 1.313", "F -1.247 1.783 3.449", "F 0.384 2.649 1.723", "F -1.565 -0.359 -1.641", "O -0.545 1.368 -0.242", "O 1.876 0.827 -1.159", "O 0.581 -0.382 -3.183", "H -0.163 -3.214 2.761", "H 2.036 -0.421 0.043", "H -1.031 -1.518 -0.685", "H -2.781 1.884 0.356", "H 0.419 1.301 -0.504", "H -1.040 0.653 -0.820", "H 1.540 0.402 -1.995", "H -0.268 -0.431 -2.671", "H 0.856 -1.303 -3.309", "H 2.564 1.461 -1.413"], "saddle 6": ["O -0.400 -2.477 -1.232", "Ge -1.048 -1.864 0.283", "O -2.731 -2.423 0.422", "O -0.230 -2.540 1.707", "O -1.005 -0.090 0.289", "Ge -0.229 1.132 1.319", "O -0.360 2.310 -0.263", "F -0.003 -0.008 2.750", "F -1.548 2.019 2.110", "F 1.300 -0.876 -2.242", "O 1.298 1.991 1.680", "O 0.051 1.309 -2.532", "O 2.039 -0.439 0.240", "H 0.281 -1.855 -1.647", "H -3.223 -2.320 -0.409", "H -0.013 -1.808 2.319", "H 0.204 3.100 -0.205", "H -0.791 1.111 -2.969", "H 1.712 1.606 2.470", "H -0.194 1.871 -1.204", "H 1.831 -0.572 -0.720", "H 0.535 0.423 -2.449", "H 2.524 0.398 0.282"], "intermediate 5": ["O -0.537 -2.600 -1.146", "Ge -1.016 -1.936 0.420", "O -2.695 -2.506 0.578", "O -0.040 -2.608 1.754", "O -0.940 -0.180 0.425", "Ge 0.268 1.003 1.117", "O -0.274 2.210 -0.377", "F 0.829 -0.123 2.474", "F -0.998 1.764 2.188", "F 1.042 -0.842 -2.238", "O 1.535 2.270 1.499", "O -0.551 1.136 -2.683", "O 1.668 0.148 -0.073", "H 0.086 -1.975 -1.614", "H -3.053 -2.356 1.468", "H 0.402 -1.859 2.210", "H 0.325 2.969 -0.480", "H -0.402 1.781 -1.305", "H 1.918 2.099 2.372", "H -1.453 0.802 -2.803", "H 1.418 -0.250 -0.998", "H 0.029 0.325 -2.601", "H 2.438 0.728 -0.186"], "saddle 7": ["O -0.538 -2.528 -1.148", "Ge -0.926 -1.869 0.443", "O -2.547 -2.545 0.739", "O 0.204 -2.452 1.689", "O -0.997 -0.109 0.389", "Ge -0.108 1.220 1.216", "O -0.377 2.255 -0.311", "F 0.325 0.069 2.638", "F -1.352 2.035 2.210", "F 0.873 -0.762 -2.545", "O 1.462 2.067 1.513", "O -0.416 1.208 -2.612", "O 2.056 -0.302 -0.144", "H 0.006 -1.900 -1.688", "H -2.820 -2.442 1.666", "H 0.447 -1.678 2.242", "H 0.166 3.059 -0.296", "H -0.408 1.634 -1.663", "H 1.901 1.678 2.285", "H -1.340 0.987 -2.818", "H 1.718 -0.439 -1.054", "H 0.194 0.244 -2.594", "H 2.479 0.570 -0.157"], "intermediate 6": ["O 1.244 -0.871 -1.509", "Ge 1.581 0.571 -0.531", "O 3.023 0.362 0.472", "O 2.024 1.934 -1.575", "O 0.196 0.917 0.539", "Ge -1.465 1.354 -0.023", "O -2.443 0.034 -0.778", "F -2.144 0.909 1.614", "F -0.778 1.797 -1.731", "F 2.529 -1.814 2.123", "O -2.065 3.029 0.182", "O -0.880 -2.220 -0.348", "O 0.161 -1.420 2.038", "H 0.512 -1.417 -1.128", "H 2.954 -0.426 1.054", "H 1.208 2.271 -1.990", "H -2.381 0.102 -1.745", "H -1.577 -1.539 -0.507", "H -1.829 3.557 -0.597", "H -1.241 -3.063 -0.661", "H 0.100 -0.483 1.740", "H 1.501 -1.677 2.094", "H -0.230 -1.905 1.269"], "saddle 8": ["O -2.346 -0.400 -1.735", "Ge -0.610 -0.747 -1.784", "O -0.442 -2.131 -2.893", "O 0.321 0.641 -2.433", "O 0.082 -1.050 -0.211", "Ge -0.592 -0.993 1.502", "O 1.049 -0.432 2.072", "F -0.494 -2.757 1.829", "F -1.232 -0.584 3.198", "F -0.845 1.619 1.155", "O -2.313 -0.845 0.902", "O 2.852 1.095 0.773", "O 0.811 2.382 -0.398", "H -2.603 -0.474 -0.780", "H 0.483 -2.311 -3.127", "H 0.046 0.909 -3.325", "H 0.998 -0.198 3.012", "H 1.649 1.984 -0.031", "H -2.894 -0.556 1.623", "H 3.346 0.534 0.157", "H -0.134 1.966 0.476", "H 2.229 0.481 1.243", "H 0.639 1.867 -1.224"], "intermediate 7": ["O -2.368 -0.538 -1.721", "Ge -0.610 -0.737 -1.768", "O -0.306 -2.050 -2.932", "O 0.207 0.749 -2.392", "O 0.085 -1.024 -0.201", "Ge -0.629 -0.730 1.508", "O 1.114 -0.425 2.114", "F -0.519 -2.527 1.925", "F -1.265 -0.361 3.218", "F -0.819 1.169 1.154", "O -2.392 -0.941 0.902", "O 2.773 1.066 0.729", "O 0.844 2.244 -0.372", "H -2.606 -0.626 -0.753", "H 0.633 -2.123 -3.170", "H -0.173 1.098 -3.215", "H 1.084 -0.177 3.050", "H 1.720 1.807 0.005", "H -2.996 -0.479 1.501", "H 3.267 0.491 0.125", "H 0.127 1.890 0.262", "H 2.187 0.452 1.276", "H 0.642 1.772 -1.245"], "saddle 9": ["O -2.225 -0.489 -1.811", "Ge -0.456 -0.639 -1.836", "O 0.058 -1.839 -3.052", "O 0.323 0.872 -2.416", "O 0.196 -0.977 -0.258", "Ge -0.594 -0.789 1.430", "O 1.120 -0.402 2.116", "F -0.355 -2.587 1.783", "F -1.286 -0.545 3.138", "F -0.890 1.084 1.146", "O -2.320 -1.109 0.768", "O 2.627 1.178 0.850", "O 0.844 2.368 -0.260", "H -2.483 -0.674 -0.862", "H -0.365 -2.702 -2.913", "H -0.073 1.232 -3.227", "H 1.045 -0.162 3.052", "H 1.798 1.805 0.239", "H -2.972 -0.715 1.366", "H 3.156 0.660 0.221", "H 0.100 1.983 0.290", "H 2.046 0.499 1.389", "H 0.705 1.948 -1.152"]}, "run_times": ["search by a learned potential (OrbMol-v2) plus a model of solvation, 3 runs (10 to 23 atoms): 103 to 1,293 s each on 16 vCPUs (AMD EPYC, Intel Xeon).", "convergence of saddles, with the descents to their ends, by B3LYP-D4 in C-PCM water, in PySCF, 12 runs (23 atoms): 461 to 1,614 s each on 8 vCPUs (AMD EPYC, Intel Xeon).", "relaxation of the lowest candidates by B3LYP-D4 in C-PCM water, in PySCF, 11 runs (13 to 23 atoms): 36 to 566 s each on 8 vCPUs (AMD EPYC).", "vibrations by B3LYP-D4 in C-PCM water, in PySCF, 19 runs (13 to 23 atoms): 226 to 1,161 s each on 16 vCPUs (AMD EPYC, Intel Xeon).", "relaxation of the lowest candidates by B3LYP-D4 in C-PCM water, in PySCF, 4 runs (2 to 10 atoms): 12 to 149 s each on 4 vCPUs (AMD EPYC, Intel Xeon).", "vibrations by B3LYP-D4 in C-PCM water, in PySCF, 4 runs (2 to 10 atoms): 7 to 126 s each on 4 vCPUs (AMD EPYC, Intel Xeon).", "search by a learned potential (OrbMol-v2) plus a model of solvation, 3 runs (2 to 9 atoms): 11 to 198 s each on 4 vCPUs (AMD EPYC, Intel Xeon).", "def2-TZVPD single points in PySCF, in four functionals in SMD water, and in ωB97M-V also in C-PCM and a vacuum, 18 runs (23 atoms): 487 to 828 s each on 8 vCPUs (AMD EPYC, Intel Xeon).", "def2-TZVPD single points in PySCF, in four functionals in SMD water, and in ωB97M-V also in C-PCM and a vacuum, 5 runs (2 to 13 atoms): 11 to 304 s each on 4 vCPUs (AMD EPYC, Intel Xeon)."]}